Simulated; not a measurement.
{"formula": "AgHg2BS4", "space_group": "Pmn2_1", "property": "lattice thermal conductivity", "of": {"temperature_K": 300}, "method": {"name": "the phonons' Boltzmann equation with three-phonon, four-phonon and isotope scattering, and wave-like tunnelling between branches, on forces from r²SCAN", "program": "The DFT code, phono3py 4.13 and FourPhonon 1.3, with our own scripts for the force constants", "known_error": "In our tests near 300 K, some in PBEsol, crystals that were too anharmonic for this method or had imaginary modes came out at 0.3 to 4 times the measured value."}, "notes": ["The crystal is taken as perfectly ordered, and any mixing of its elements on one kind of site, as in a solid solution, would usually lower the conductivity, and greatly if their masses differ widely.", "Wavevectors q are in the reciprocal axes of the conventional cell.", "The values leave out spin–orbit coupling.", "The remaining notes are on the crystal's structure and ground state.", "r²SCAN puts Cu's and Ag's filled d levels too high, so such a compound's gap is typically 0.6 to 1.1 eV too narrow, and can close."], "caution": "Some of these results are doubtful; see the notes after them.", "values": {"conductivity_W_per_m_K": null}, "structure": {"cell": {"a": 7.796, "b": 6.621, "c": 6.456}, "sites": [["Ag", "2a", 0, 0.148, 0], ["Hg", "4b", 0.2432, 0.2992, 0.4694], ["B", "2a", 0, 0.8108, 0.4944], ["S", "2a", 0, 0.0816, 0.6084], ["S", "2a", 0, 0.8099, 0.1947], ["S", "4b", 0.2088, 0.6784, 0.5848]], "relaxed_in": "r²SCAN", "starting_structure": "a calculated one from the Alexandria database"}, "ground_state": {"method": "r²SCAN", "program": "dft", "energy_above_hull_meV_per_atom": 29, "magnetic_order": "none"}, "notes_on_the_results": {"notes": ["The conductivity isn't settled, since at 300 K the calculated widths of its phonons are on average 10.0% of their frequencies, and we trust this perturbation theory only up to 8%. Without four-phonon scattering, whose calculated rates are unsure once they are so high, the mean width would be 6.5%. The fitted force constants give no imaginary phonon.", "The solution itself came to 0.34 W/(m K), as a mean over directions. That and the figures below may be far off, and count as no values. In our tests, crystals that were too anharmonic mostly came out at 0.4 to 0.9 times their measured conductivities, but CuI at 4 times. The force constants were fitted to the forces in 86 randomly displaced supercells, with Born charges found by perturbation theory with r²SCAN.", "By direction, the solution came to 0.36 W/(m K) along a, 0.30 along b and 0.35 along c.", "The heat capacity is 1.74 MJ/(m³ K). In displacements as large as classical thermal motion's, the cubic forces are 21% of the harmonic ones. The strongest bonds set that figure, which says little of a loosely held atom. Over all the modes, most of which carry little heat, the phonons' widths are on average 10.0% of their frequencies, and would be 6.5% without four-phonon scattering. Four-phonon collisions make 34% of the scattering of those that carry the heat.", "Half of the heat is carried by phonons below 27 cm⁻¹, and nine tenths below 208, in a spectrum that reaches 628 and whose widest gap runs from 400 to 576. Half is carried by free paths of over 2.1 nm, in modes that hold 0.74% of the heat capacity. Half is carried by phonons that are faster than 1.3 km/s, and half by those that live longer than 1.9 ps. These medians follow whichever modes still carry the heat, so more scattering can raise them.", "By frequency, in steps of 50 cm⁻¹ from zero, the shares of the heat are 63, 16, 2, 9, 3, 2 and 5%, with 1% above 350. By branch, counted from the lowest at each wavevector, the first 6 carry 18, 23, 3, 5, 5 and 1%, and the other 42 together 46%.", "These are the 8 modes with the largest shares of the heat on this mesh of 441 wavevectors, each with its number of equivalent wavevectors, its frequency, speed and lifetime, and their joint share: branch 2 at q = (0, 1/7, 0), ×2, 12 cm⁻¹, 1.6 km/s, 29 ps, 5.3%; branch 2 at q = (1/7, 0, 0), ×2, 11 cm⁻¹, 1.8 km/s, 26 ps, 4.8%; branch 1 at q = (1/7, 0, 0), ×2, 10 cm⁻¹, 1.6 km/s, 28 ps, 4.4%; branch 5 at q = (0, 1/7, 0), ×2, 26 cm⁻¹, 2.9 km/s, 5.5 ps, 3.3%; branch 2 at q = (0, 0, 1/9), ×2, 8 cm⁻¹, 1.4 km/s, 26 ps, 2.9%; branch 1 at q = (1/7, 0, 1/9), ×4, 13 cm⁻¹, 1.5 km/s, 12 ps, 2.6%; branch 4 at q = (0, 0, 1/9), ×2, 24 cm⁻¹, 3.1 km/s, 4.7 ps, 2.5%; branch 2 at q = (1/7, 0, 1/9), ×4, 16 cm⁻¹, 1.6 km/s, 9.2 ps, 2.3%. The modes nearest Γ also stand for the longer waves that the mesh misses, so their shares, and those of the lowest frequencies, depend on the mesh. The four-phonon rates are sampled at random, so the lifetime and share of a mode that is scattered mostly that way can be far off.", "It would be 40% higher without four-phonon scattering, the same with one isotope of each element, and the same by relaxation times. Tunnelling between modes gives 52% of it, or 0.18 W/(m K), which is left out of the shares of the heat above. Our own correction for the longest sound waves, which phono3py's mesh samples poorly, gives 8% of the conductivity. In grains of 100 nm, whose walls scatter every phonon, it is 0.32 W/(m K), or 94% as much. Of the heat in those grains, tunnelling aside, half is carried below 34 cm⁻¹ and nine tenths below 221, and the lowest three branches carry 38%. With the bulk crystal's tunnelling, the conductivity within such a grain is 0.34 W/(m K) along a, 0.29 along b and 0.34 along c. Tunnelling isn't calculated again for the mean values without four-phonon scattering, with one isotope of each element and in grains, but is held at 0.18 W/(m K).", "By the fitted force constants, the lowest optical mode at Γ is 18 cm⁻¹, with 88% of its kinetic energy on Hg; and the lowest mode of the waves that double the cell, at q = (1/2, 1/2, 1/2), is 16 cm⁻¹, with 73% of its kinetic energy on Hg and 19% on Ag. Under 40 cm⁻¹ the fit can be off by tens of cm⁻¹, and can hide a weak instability.", "At 300 K its phonons are strongly damped. Heat then also shifts their frequencies, which is left out, and can change the value by a third or more.", "A separate calculation of its harmonic spectrum, by frozen waves, found no imaginary mode at its own wavevectors."]}, "run_times": {"this_property": ["Drawing of randomly displaced supercells: 2 s on 4 vCPUs (AMD EPYC).", "r²SCAN single point, 90 runs: from 10 s (48 atoms, 2×2×2 k-mesh) to 61 s (48 atoms, 18 k-points) on 16 vCPUs, summing to 32 min.", "r²SCAN DFPT permittivity and Born charges with their ground state (16 atoms, 72 k-points, 180-point k-mesh for the density and further k-points of its own for the field's response): 4.5 min on 4 vCPUs (AMD EPYC 9R45).", "phono3py and FourPhonon, phonon Boltzmann transport with three-phonon scattering and randomly sampled four-phonon processes, after a fit of force constants to given forces (16 atoms, 441 three-phonon q-points): 2.5 min on 16 vCPUs (AMD EPYC).", "Together these used 9.5 vCPU-hours."]}}